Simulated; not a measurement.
{"property": "how strain changes a hop's barrier", "host": "fluorite-type CaF2", "formula": "CaF2", "defect": "an interstitial Sn", "symbol": "Sn_i", "method": "Plane-wave PAW DFT, in a supercell of 120 sites with one k-point away from Γ, Gaussian smearing of 0.01 eV and no symmetry, at 0 K and without vibrations, dispersion or spin–orbit coupling. The starts are the lowest form and the highest saddle of the lowest path for long-range travel that a search with elastic bands had found in r²SCAN, without strain and with an older build. r²SCAN relaxed the atoms to 0.005 eV/Å without strain, and to 0.01 at each strain of the series. The saddle, to twice those forces, came from a minimum-mode search that tested its curvature and order once but not its ends, and was mostly followed by relaxations across that mode and our own Newton steps along it. HSE06 and PBEsol each moved the atoms again, without strain. Each method has its own lattice and elastic constants, and its cutoff's middle is 570 eV in r²SCAN, 510 eV in HSE06 and 510 eV in PBEsol. Each relaxed cell was searched for lower electronic states. A strained one starts from the unstrained structure and magnetic order, so another form may come lower under strain. Dipoles come from the stress less the perfect supercell's, averaged over the defect's own symmetry. Charged formation energies have Kumagai and Oba's correction, with r²SCAN's static permittivity and its slope in the strain. Their dipoles take the band edge's own slope, in place of the program's estimated offset. A barrier is a plain difference of energies.", "known_error": "This kind missed its check against measurements. The main methods missed five measured migration volumes, all small, by 93% of their mean size on average. Only one was in a host with a gap, germanium, where r²SCAN has the right sign but over twice the size. No saddle's anisotropy was checked. A migration volume can depend on the supercell's size, mostly in oxides and Ge. In r²SCAN a larger supercell changed 13 of 77 migration volumes by over 10% and 0.5 Å³, with a median of 19% among those. Ten of them were among the 32 in oxides, and two among the five in Ge.", "definitions": "Strain and stress are positive in tension. The conventional cell's a lies along x and its b in the plane of x and y, and tensors are listed as xx, yy, zz, yz, xz and xy. The elastic dipole is minus the formation energy's slope in the strain, with the atoms' chemical potentials fixed. The relaxation volume is that energy's slope in the pressure, where 1 Å³ is 6.24 meV/GPa. It's the crystal's change of volume at a fixed number of sites. An atom's listed neighbours are only its nearest, and may leave out bonds that are over about a tenth longer. A charged defect's values depend on where its electrons go, and have the Fermi level tied to the valence band's top unless they name the conduction band. Where a strain splits either edge, dipoles and slopes take its mean. The barrier is the saddle's energy over the lowest form's, which needn't lie beside it, and leaves out the defect's formation. The migration dipole is the saddle's less the mean over the lowest form's orientations, and a positive migration volume means that pressure raises the barrier. Under biaxial strain the crystal is a film on the named plane with a free face, and under uniaxial stress a bar along the named direction with free sides, both by linear elasticity. Planes or directions that are alike in r²SCAN are listed apart where another method tells them apart. They may be alike only by chance. Otherwise that method's state has less symmetry, or a slight distortion was averaged away in r²SCAN, and then which of them is singled out is arbitrary. Slopes are for the printed orientation under each equivalent plane or direction. The series takes at each sign the one that lowers the energy most, as if the defect could turn, and does so for the form and the saddle separately, so it gives the easiest copy of this hop, which needn't be enough for long-range travel. The barrier's slopes hold only while a strain splits the lowest form's orientations by less than kT.", "notes": ["In its lowest form the added Sn has taken a site of Ca, and the atom between the sites is the Ca that it ousted.", "In the search its energy depended noticeably on the supercell's size.", "Another path's top lay within 0.15 eV of this saddle, and could come lower under strain.", "This charge needn't be the stable one at a given Fermi level.", "At a biaxial strain of +2% in r²SCAN, the saddle may have changed its form, as an atom moved 0.36 Å."], "host_crystal": {"space_group": "Fm-3m", "a_b_c_Å": {"r²SCAN": [5.438, 5.438, 5.438], "HSE06": [5.468, 5.468, 5.468], "PBEsol": [5.42, 5.42, 5.42]}, "volume_per_atom_Å3": {"r²SCAN": 13.4, "HSE06": 13.62, "PBEsol": 13.27}, "bulk_modulus_GPa": {"r²SCAN": 89, "HSE06": 83, "PBEsol": 86}, "elastic_constants_in_r²SCAN_GPa": {"C11": 172, "C12": 48, "C44": 35}, "band_gap_eV": {"r²SCAN": 8.03, "HSE06": 9.34, "PBEsol": 7.24}, "gap_under_pressure_meV_per_GPa": {"r²SCAN": 67.1, "HSE06": 76.0, "PBEsol": 67.5}}, "lowest_form": {"charge": 2, "net_spin_μB": 0, "structure_in_r²SCAN": {"point_group_within_0.1_Å": "4mm", "in_words": "One Sn has 4 F at 2.18 Å and 1 Ca at 3.00 Å, and lies 0.38 Å from a site of Ca, which in the perfect crystal has 8 neighbours at a mean 2.35 Å. One Ca lies between the sites, with 8 F at 2.29 to 2.35 Å, 1 Sn at 3.00 Å and 5 Ca at 3.00 to 3.06 Å.", "nearest_atoms_Å": ["Sn 0.00 0.00 -1.50", "Ca 0.00 0.00 1.50", "F -1.35 1.35 -2.55", "F -1.35 -1.36 -2.55", "F 1.36 1.35 -2.54", "F 1.36 -1.36 -2.55", "F -1.44 -1.44 0.44", "F 1.44 -1.44 0.44", "F 1.44 1.44 0.44", "F -1.44 1.44 0.44", "F 1.30 1.30 2.96", "F 1.29 -1.30 2.96", "F -1.30 -1.29 2.96", "F -1.30 1.30 2.96", "Ca 0.00 -3.00 1.62", "Ca 3.00 0.00 1.63", "Ca -3.00 0.00 1.62", "Ca 0.00 3.00 1.62", "Ca 0.00 0.00 4.56"]}, "Bader_charges_and_volumes_in_r²SCAN": "Sn +1.63 e and 17.9 Å³; Ca +1.60 e and 10.1 Å³; the perfect host's Ca +1.69 e and 11.3 Å³; the perfect host's F -0.85 e and 14.4 Å³", "elastic_dipole_eV": {"r²SCAN": [16.0, 16.0, 18.2, 0.0, 0.0, 0.0], "HSE06": [15.4, 15.4, 17.6, 0.0, 0.0, 0.0], "PBEsol": [15.8, 15.8, 17.4, 0.0, 0.0, 0.0]}, "relaxation_volume_Å3": {"r²SCAN": 30.0, "HSE06": 31.0, "PBEsol": 30.2}, "relaxation_volume_with_the_Fermi_level_at_the_conduction_band_Å3": {"r²SCAN": 51.5, "HSE06": 55.3, "PBEsol": 51.8}}, "saddle": {"charge": 2, "net_spin_μB": 0, "structure_in_r²SCAN": {"point_group_within_0.1_Å": "m", "in_words": "One Sn has 2 F at 2.06 to 2.07 Å, 2 F at 2.24 Å and 4 Ca at 2.86 to 2.90 Å, and lies 0.18 Å from a site of F, which in the perfect crystal has 4 neighbours at a mean 2.35 Å. One F lies between the sites, with 1 Sn at 2.06 Å, 2 F at 2.36 to 2.46 Å and 1 Ca at 2.41 Å. One F lies between the sites, with 1 Sn at 2.07 Å, 3 F at 2.36 to 2.47 Å and 1 Ca at 2.43 Å. A site of F, which in the perfect crystal has 4 neighbours at a mean 2.35 Å, is empty, with 4 Ca at 2.43 to 2.64 Å from its middle. The host's other largest moves are Ca by 0.68 Å, Ca by 0.50 Å, Ca by 0.48 Å and Ca by 0.47 Å.", "nearest_atoms_Å": ["Sn 0.06 -1.50 -0.06", "F -0.82 0.20 -0.83", "F 0.81 0.19 0.87", "F 0.18 -1.64 -2.29", "F 2.29 -1.62 -0.18", "Ca -1.48 2.46 -1.40", "Ca 1.40 2.47 1.48", "F 0.12 1.19 -2.88", "F -0.19 1.20 2.88", "F 2.82 1.22 -0.14", "Ca -1.69 0.01 1.71", "Ca 1.70 0.16 -1.72", "Ca 1.47 -3.31 1.68", "Ca -1.68 -3.33 -1.48"]}, "Bader_charges_and_volumes_in_r²SCAN": "Sn +1.54 e and 16.8 Å³; F -0.79 e and 12.4 Å³; F -0.79 e and 12.4 Å³", "elastic_dipole_eV": {"r²SCAN": [19.8, 19.9, 19.8, -1.6, -3.4, 1.6], "HSE06": [18.6, 19.3, 22.3, -1.4, -3.4, 1.6], "PBEsol": [18.9, 19.0, 18.9, -0.7, -2.6, 0.7]}, "relaxation_volume_Å3": {"r²SCAN": 35.5, "HSE06": 38.5, "PBEsol": 35.1}, "relaxation_volume_with_the_Fermi_level_at_the_conduction_band_Å3": {"r²SCAN": 57.1, "HSE06": 62.9, "PBEsol": 56.8}}, "hop": {"largest_moves_between_its_ends": "Sn by (-1.7, 1.3, -1.7) Å, Ca by (0.1, 2.5, 0.1) Å and F by (-1.4, -1.3, -1.4) Å", "barrier_eV": {"r²SCAN": 2.65, "HSE06": 2.61, "PBEsol": 2.5}, "migration_dipole_eV": {"r²SCAN": [3.0, 3.1, 3.0, -1.6, -3.4, 1.6], "HSE06": [2.5, 3.1, 6.1, -1.4, -3.4, 1.6], "PBEsol": [2.6, 2.7, 2.6, -0.7, -2.6, 0.7]}, "migration_volume_Å3": {"r²SCAN": 5.4, "HSE06": 7.5, "PBEsol": 4.9}, "slopes_of_the_barrier": {"meV_per_%_of_biaxial_strain": {"(0 0 1)": {"r²SCAN": -44, "HSE06": -24, "PBEsol": -38}, "(0 1 0)": {"r²SCAN": -43, "HSE06": -69, "PBEsol": -37}, "(1 0 0)": {"r²SCAN": -44, "HSE06": -80, "PBEsol": -38}}, "meV_per_%_of_strain_under_uniaxial_stress": {"[1 1 0]": {"r²SCAN": -35, "HSE06": -30, "PBEsol": -20}, "[1 -1 0]": {"r²SCAN": 11, "HSE06": 17, "PBEsol": 0}, "[1 0 -1]": {"r²SCAN": -61, "HSE06": -68, "PBEsol": -49}, "[0 1 1]": {"r²SCAN": 11, "HSE06": 0, "PBEsol": 0}, "[1 0 1]": {"r²SCAN": 38, "HSE06": 32, "PBEsol": 30}, "[0 1 -1]": {"r²SCAN": -35, "HSE06": -41, "PBEsol": -20}}}, "classical_rates_with_an_assumed_prefactor_of_1e13_per_s": {"at_400_°C": {"log10_of_hops_per_s": {"r²SCAN": -6.8, "HSE06": -6.5, "PBEsol": -5.7}, "factor_at_1_GPa_of_pressure": {"r²SCAN": 0.56, "HSE06": 0.45, "PBEsol": 0.59}, "range_of_the_methods_in_decades": 1.1}}}, "agreement_of_the_methods": "Each of the defect's volumes and slopes has 3 methods. Of the 14 that aren't close to zero, they agree on every sign, and their range is a median 38% of the largest size.", "series_in_r²SCAN": {"hydrostatic_pressure": {"volume_change_%": [-1.5, 0.0, 1.5], "pressure_GPa": [1.39, 0.0, -1.29], "lowest_form": {"mean_distance_from_Sn_to_its_4_nearest_F_Å": [2.176, 2.182, 2.188]}, "saddle": {"mean_distance_from_Sn_to_its_4_nearest_F_Å": [2.156, 2.153, 2.151]}, "barrier_eV": [2.691, 2.648, 2.6]}, "biaxial_strain_on_(0 0 1)_unless_another_is_named": {"strain_%": [-2.0, -1.0, 0.0, 1.0, 2.0], "stress_GPa": [-4.1, -1.99, 0.0, 1.87, 3.64], "volume_change_per_unit_strain": 1.44, "lowest_form": {"plane": ["(0 0 1)", "(0 0 1)", null, "(0 1 0)", "(0 1 0)"], "mean_distance_from_Sn_to_its_4_nearest_F_Å": [2.168, 2.175, 2.182, 2.186, 2.189]}, "saddle": {"mean_distance_from_Sn_to_its_4_nearest_F_Å": [2.169, 2.157, 2.153, 2.156, 2.172]}, "barrier_eV": [2.686, 2.681, 2.648, 2.593, 2.484]}, "uniaxial_stress_along_[1 1 0]_unless_another_is_named": {"strain_%": [-1.0, 0.0, 1.0], "stress_GPa": [-1.04, 0.0, 1.02], "volume_change_per_unit_strain": 0.38, "lowest_form": {"direction": ["[1 1 0]", null, "[1 0 -1]"], "mean_distance_from_Sn_to_its_4_nearest_F_Å": [2.18, 2.182, 2.183]}, "saddle": {"direction": ["[1 0 1]", null, "[1 0 -1]"], "mean_distance_from_Sn_to_its_4_nearest_F_Å": [2.151, 2.153, 2.146]}, "barrier_eV": [2.61, 2.648, 2.585]}}, "run_times": ["r²SCAN relaxation and search for lower states of the perfect supercell, in the DFT code (120 atoms): 142 s on 8 vCPUs (AMD EPYC).", "r²SCAN relaxation and search for lower states, in the DFT code (121 atoms): 157 s on 8 vCPUs (AMD EPYC 9755).", "r²SCAN relaxations and searches for lower states under strain of the perfect supercell, in the DFT code, 6 runs (120 atoms): 189 to 493 s each on 8 vCPUs (AMD EPYC, Intel Xeon).", "r²SCAN relaxations and searches for lower states under strain, in the DFT code (121 atoms): 1,311 s on 8 vCPUs (AMD EPYC 9755).", "r²SCAN saddle search and search for lower states, in the DFT code (121 atoms): 722 s on 8 vCPUs (AMD EPYC 9755).", "r²SCAN saddle searches and searches for lower states under strain, in the DFT code (121 atoms): 1,312 s on 8 vCPUs (AMD EPYC 9755).", "HSE06 relaxation and search for lower states of the perfect supercell, in the DFT code (120 atoms): 22 s on one H200.", "HSE06 relaxation and search for lower states, in the DFT code (121 atoms): 25 s on one H100.", "HSE06 saddle search and search for lower states, in the DFT code (121 atoms): 28 s on one H100.", "PBEsol relaxation and search for lower states of the perfect supercell, in the DFT code (120 atoms): 75 s on 8 vCPUs (AMD EPYC).", "PBEsol relaxation and search for lower states, in the DFT code (121 atoms): 114 s on 8 vCPUs (AMD EPYC 9755).", "PBEsol saddle search and search for lower states, in the DFT code (121 atoms): 120 s on 8 vCPUs (AMD EPYC 9755)."]}